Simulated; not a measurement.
{"formula": "C4H8CuO6", "space_group": "P-1", "property": "relaxed structure and formation energy", "method": {"name": "r²SCAN+rVV10", "program": "dft", "known_error": "On molecular and organic crystals with hydrogen in our tests, none with a Hubbard U, it put 14 formation energies 0.1 eV per atom below their measured enthalpies, and made volumes 5% too small, on average. Its competing phases and elements may have used one too. Put on one zero, their energies agreed within 0.13 meV per atom in nine of ten, but about one magnetic run in fifty ended in another state."}, "notes": ["The hull is built from a list of measured and predicted phases of these elements, in the same method. Most of those were relaxed by a learned potential and then loosely by DFT, which in a few left the potential's cell as it was.", "In our tests the cohesive energies of 22 transition metals missed by 0.4 eV per atom on average, and a compound carries its elements' errors in proportion.", "The formation energy leaves out zero-point energy, which matters with so much hydrogen.", "An organic compound can lie far above the hull and still keep, since its bonds change only over high barriers.", "The groups are judged by their atoms' distances, and leave out bonds to metals.", "A label such as H1 counts that element's sites, in the structure's order.", "The formation energy is relative to fcc Cu, H₂ molecules, graphite and O₂ molecules.", "Our list of phases has no other structure of this formula, so none was compared.", "r²SCAN binds monovalent Cu in oxides too weakly against divalent Cu and the metal, by about 0.1 eV for each Cu atom in our test against measurement. So it makes Cu₂O unstable against CuO and Cu, though the real one is stable.", "Its gap is called direct or indirect in the zone of the magnetic cell, which is twice as large as the crystal's primitive cell and folds its bands.", "Without a U, the gap in r²SCAN+rVV10 of a compound with moments on an open d shell can be several times too narrow.", "r²SCAN+rVV10 can choose the wrong magnetic order, or give one to a crystal that really has none."], "values": {"formation_energy_eV_per_atom": -0.8, "energy_above_hull_meV_per_atom": 92, "cohesive_energy_eV_per_atom": 4.52, "band_gap_eV": 1.72, "gap_is_direct": true, "least_direct_gap_eV": 1.72, "density_g_per_cm3": 2.04, "volume_Å3_per_atom": 9.26, "magnetic_order": "antiferromagnetic", "kind_of_order_is_decided_in_this_method": true, "net_moment_μB_per_formula_unit": 0.0, "covalent_groups_of_non_metals_per_formula_unit": {"C4H4O4": 1, "H2O": 2}, "dimensions_of_bonding": 1, "is_polar": false, "nearest_neighbours_Å": {"H–O": 0.97, "H–C": 1.09, "C–O": 1.26, "Cu–O": 1.95}, "neighbours": {"Cu": "5 O at 1.95 to 2.16 Å and 1 Cu at 2.51 Å [CuO₅ square pyramid]", "H1, H5, H7 and H8": "1 C at 1.09 to 1.10 Å", "H2, H3 and H4": "1 O at 0.97 to 0.98 Å, facing 1 O at 1.77 to 1.96 Å (O–H···O 156 to 175°)", "H6": "1 O at 0.99 Å, facing 1 O at 1.70 Å (O–H···O 173°)", "C1 and C3": "2 O at 1.26 to 1.27 Å (125° apart) and 1 C at 1.51 Å", "C2 and C4": "2 H at 1.09 to 1.10 Å (106 to 108° apart) and 2 C at 1.51 to 1.52 Å (C–C–C 112°)", "O1, O2, O3 and O6": "1 C at 1.26 to 1.27 Å and 1 Cu at 1.95 to 1.97 Å (C–O–Cu 119 to 124°)", "O4": "2 H at 0.98 and 0.99 Å (107° apart) and 1 Cu at 2.16 Å", "O5": "2 H at 0.97 Å (105° apart)"}, "lowest_mixture_of_other_formulas": [{"formula": "H2O", "space_group": "R-3", "share_of_atoms": 0.632, "formation_energy_eV_per_atom": -1.067, "structure_is_from": "the Materials Project"}, {"formula": "CO2", "space_group": "Pa-3", "share_of_atoms": 0.158, "formation_energy_eV_per_atom": -1.384, "structure_is_from": "the Materials Project"}, {"formula": "C", "share_of_atoms": 0.158}, {"formula": "Cu", "share_of_atoms": 0.053}], "energy_above_that_mixture_meV_per_atom": 92}, "structure": {"cell": {"a": 6.358, "b": 7.565, "c": 7.882, "alpha": 75.02, "beta": 74.31, "gamma": 82.56}, "sites": [["Cu", "2i", 0.0752, 0.3515, 0.4565], ["H", "2i", 0.1704, 0.2919, 1.0246], ["H", "2i", 0.2472, 0.7747, 0.7324], ["H", "2i", 0.2162, -0.0068, 0.3637], ["H", "2i", 0.2686, 0.9803, 0.6402], ["H", "2i", 0.3268, 0.4834, 0.9541], ["H", "2i", 0.4085, 0.1177, 0.3409], ["H", "2i", 0.4355, 0.807, -0.0017], ["H", "2i", 0.4672, 0.1149, 0.8461], ["C", "2i", 0.2013, 0.4241, 0.7506], ["C", "2i", 0.2972, 0.3638, 0.9134], ["C", "2i", 0.3156, 0.6689, 0.2687], ["C", "2i", 0.498, 0.7629, 0.1204], ["O", "2i", 0.0975, 0.5804, 0.727], ["O", "2i", 0.176, 0.7665, 0.3605], ["O", "2i", 0.2252, 0.3134, 0.6512], ["O", "2i", 0.2495, 0.1033, 0.3923], ["O", "2i", 0.3137, 0.8831, 0.7341], ["O", "2i", 0.3099, 0.4988, 0.289]], "relaxed_in": "r²SCAN+rVV10", "before_relaxation": {"source": "a measured one from the Crystallography Open Database", "space_group": "P-1", "cell": {"a": 6.437, "b": 7.623, "c": 8.085, "alpha": 76.13, "beta": 73.46, "gamma": 81.48}, "sites": [["Cu", "2i", 0.0788, 0.345, 0.4562], ["H", "2i", 0.1932, 0.3204, 0.9987], ["H", "2i", 0.228, 0.802, 0.729], ["H", "2i", 0.232, 0.015, 0.373], ["H", "2i", 0.241, 0.984, 0.718], ["H", "2i", 0.3301, 0.4837, 0.9217], ["H", "2i", 0.361, 0.111, 0.335], ["H", "2i", 0.4516, 0.7899, 0.027], ["H", "2i", 0.4726, 0.1437, 0.8366], ["C", "2i", 0.1985, 0.4269, 0.7431], ["C", "2i", 0.2971, 0.3764, 0.8978], ["C", "2i", 0.3125, 0.6641, 0.2786], ["C", "2i", 0.4965, 0.7518, 0.1332], ["O", "2i", 0.0947, 0.5821, 0.7185], ["O", "2i", 0.1737, 0.7654, 0.3674], ["O", "2i", 0.2192, 0.3116, 0.6496], ["O", "2i", 0.253, 0.113, 0.3639], ["O", "2i", 0.2964, 0.8878, 0.7546], ["O", "2i", 0.3066, 0.4967, 0.298]]}}, "measured": ["The calculation began from the structure of COD 8100208 (Djeghri et al., Zeitschrift für Kristallographie - New Crystal Structures 219, 471, 2004)."], "notes_on_the_results": {"notes": ["DFT reaches this structure both by itself and after a learned potential has taken the relaxation's first steps. No distortion of lower symmetry was looked for, except any that an order of spins or orbitals brings, so the crystal may be unstable against one.", "The strongest bonds, judged by their lengths, form chains and separate H₂O groups, and the shortest contact between those is H–O at 1.70 Å. Between atoms other than H it is O–O at 2.69 Å."]}, "run_times": {"relaxation_and_ground_state": ["The learned potential PET-MAD, first guess at the structure, which DFT may not use (38 atoms): 18 s on 4 vCPUs (Intel Xeon).", "r²SCAN+rVV10 single point, 25 runs: from 7 s (38 atoms, 36 k-points, light settings) to 20 s (76 atoms, 18 k-points, spin-polarised, light settings) on 16 vCPUs (AMD EPYC), summing to 5.3 min.", "r²SCAN+rVV10 relaxation, 5 runs (spin-polarised): from 29 s (38 atoms, 112 k-points, 2 steps) to 57 s (76 atoms, 60 k-points, 2 steps) on 16 vCPUs (AMD EPYC), summing to 3.7 min.", "r²SCAN+rVV10 single point with band energies, 2 runs (76 atoms, 60 k-points, spin-polarised): 1.7 min (bands at 84 k-points) and 1.9 min (bands at 78 k-points) on 16 vCPUs (AMD EPYC).", "Together these used 3.4 vCPU-hours."]}}